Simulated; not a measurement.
{"formula": "MoO3", "space_group": "Pc", "property": "refractive index and optical absorption", "method": {"name": "r²SCAN+rVV10 by independent particles, moved to HSE06's gap, without excitons, local fields, phonons or spin–orbit coupling", "program": "dft", "known_error": "In our tests on 54 crystals with direct gaps over 1.2 eV, it missed the refractive index measured below the gap by 3% on average, while Abbe numbers were about a quarter too high, and absorption near the edge was often only half the measured."}, "notes": ["Local fields would lower the index and the absorption most for light polarised perpendicular to its layers. In our tests on four layered semiconductors, that index less the one within the layers was 0.2 to 0.6 too high, so a large birefringence may be half the real one, and a small one many times too small or of the wrong sign.", "The onsets share the error of HSE06's gap. In our tests on 25 oxides of early transition metals to which it gave 2 to 4 eV, HSE06 missed the measured gap, mostly an edge of absorption, by 0.4 eV on average, and was usually too wide.", "The remaining notes are on the crystal's structure and ground state.", "The gap in r²SCAN+rVV10 is typically 20 to 30% too narrow, by our tests."], "caution": "The crystal's structure or ground state is in some doubt; see the notes after the results.", "structure": {"cell": {"a": 8.181, "b": 4.887, "c": 5.328, "beta": 108.12}, "sites": [["Mo", "2a", 0, 0.2286, 0], ["Mo", "2a", 0.5009, 0.2693, 0.7111], ["O", "2a", 0.1972, 0.0832, 0.0931], ["O", "2a", 0.3978, 0.507, 0.939], ["O", "2a", 0.5168, 0.0232, 1.016], ["O", "2a", 0.7051, 0.3889, 0.8134], ["O", "2a", 0.8939, 0.0226, 0.1845], ["O", "2a", 1.023, 0.4658, 0.7001]], "relaxed_in": "r²SCAN+rVV10", "starting_structure": "a calculated one from the Materials Project"}, "values": {"refractive_index_at_long_wavelengths": 2.42, "electronic_permittivity": 5.85, "refractive_index_at_589_nm": 2.55, "refractive_index_at_589_nm_by_polarisation": {"perpendicular to the bc plane": 2.36, "along c": 2.57, "along b": 2.72}, "birefringence_at_long_wavelengths": 0.279, "birefringence_at_589_nm": 0.36, "abbe_number": null, "onset_of_direct_absorption_at_1_per_μm_eV": 3.2, "onset_above_band_gap_eV": 0.92, "onset_of_direct_absorption_at_10_per_μm_eV": 3.89, "direct_absorption_at_589_nm_per_μm": 0, "efficiency_of_an_ideal_solar_cell_0.5_μm_thick_by_direct_absorption_percent": 3.9}, "measured": ["Measured on MoO3 (Pnma): electronic permittivity 5.31.", "Measured on MoO3 (Pnma): refractive index 2.3."], "ground_state": {"method": "r²SCAN+rVV10", "program": "dft", "energy_above_hull_meV_per_atom": 81, "magnetic_order": "none"}, "notes_on_the_results": {"notes": ["Every transition is moved up by 0.82 eV, which makes the least direct gap 2.29 eV, as in HSE06. That is also its band gap, to within 0.02 eV.", "The transition across r²SCAN+rVV10's least direct gap, at Γ, is forbidden or nearly so: its Kane energy 2|p|²/m is under 0.01 eV. The first transition at that point whose mean Kane energy is 1 eV or more lies 2.29 eV higher.", "Direct absorption that is under 1 per μm, but can still matter in a thick piece, begins at the least direct gap of 2.29 eV.", "Some polarisation reaches 1 per μm at 2.96 eV, and at 3.43 eV all of them do, a spread of 0.48 eV. The first polarisation lies nearly perpendicular to the bc plane and the last at 36° from c, 61° apart. In between, the strongest absorption falls back to 1.6 per μm, at 3.40 eV.", "Up to 9 eV, the mean ε₂, smoothed, has a peak of 10 at 4.9 eV.", "The mean index rises by 0.1158 from 656 to 486 nm, for an Abbe number of 13.4, which doesn't count, since the crystal absorbs at or near those wavelengths.", "Sunlight (AM1.5G) offers 9.3 mA/cm² above the band gap of 2.28 eV, of which a film 500 nm thick on a mirror, with no reflection at its front, absorbs 2.2. With only the radiative loss of a perfect absorber with that gap, a film's efficiency would be 3.9%.", "The remaining notes are on the crystal's structure and ground state.", "The crystal's relaxation moved far from the starting structure.", "Started from a learned potential's guess instead, DFT relaxes the crystal into another form, with space group Pc and 12.95 Å³ per atom, which is 64 meV per atom lower.", "The crystal lies 81 meV per atom above another structure of this formula, in space group P2_1/c.", "Another structure of this formula, a measured one (COD 9014987) in space group Pnma, lies 57 meV per atom below the crystal."]}, "run_times": {"this_property": ["HSE06 single point (16 atoms, 80 k-points): 35 s on 16 vCPUs (AMD EPYC).", "r²SCAN+rVV10 single point with independent-particle optics, 2 runs (16 atoms, 90 k-points): 46 s (1 k-point for the optics, 41 empty bands) and 12 min (66 empty bands) on 4 vCPUs (AMD EPYC).", "Together these used 59 vCPU-minutes."]}}